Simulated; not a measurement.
{"formula": "Ba3Nb2O2(PO4)4", "space_group": "P-1", "property": "phonon spectrum", "method": {"name": "harmonic phonons by finite displacements in r²SCAN", "program": "The DFT code for the forces and phonopy 4.13 for the interpolation, with our own scripts for the force constants and sums", "known_error": "In our tests of r²SCAN on insulators without moments, the highest optical frequency at Γ, without any longitudinal shift, was typically 1.3% from the measured one (91 crystals) and the entropy at 298 K 1.2% (62), with nine in ten within about 6 and 4%, but one soft polar mode was 30% too low."}, "notes": ["The force constants are from frozen waves at 8 distinct wavevectors, on a superlattice that is at least 9 Å across.", "The LO–TO splitting is from Born charges and ε∞ found by perturbation theory with r²SCAN.", "The optical frequencies at Γ are without the shift of the longitudinal modes.", "The sums over the modes are given whether or not the crystal survives to each temperature, and leave out anharmonicity and thermal expansion.", "An instability between the calculated wavevectors could be missed, as could a weak one to a uniform strain.", "The Debye temperature is that of a Debye spectrum with the same mean frequency, and can lie far from the usual one, which rests on the sound waves.", "The dispersion's lines are in the reciprocal axes of the conventional cell, and run from Γ up to the wave that doubles the primitive cell. A point with * is interpolated, which is least sure for the lowest branches, and can make a real mode imaginary. At ζ = 0 the longitudinal modes have their shift for that direction. On a superlattice under 10 Å across, a low mode with * can be off by half or more, as one was in our test of HfVGe.", "Wavevectors q are in the reciprocal axes of the conventional cell.", "The remaining notes are on the crystal's structure and ground state.", "In a wide-gap oxide of Ti, V, Nb, Ta, Mo or W, the gap in r²SCAN is typically 0 to 15% below the measured edge of absorption, by our tests."], "caution": "Some of these results are doubtful; see the notes after them.", "values": {"has_imaginary_modes": null, "highest_frequency_cm-1": 1184, "optical_frequencies_at_gamma_cm-1": [45, 56, 58, 64, 72, 73, 86, 90, 101, 106, 110, 118, 121, 130, 137, 137, 145, 150, 160, 165, 168, 178, 191, 195, 202, 202, 226, 237, 241, 241, 258, 259, 273, 274, 288, 300, 314, 323, 348, 352, 397, 399, 408, 418, 435, 438, 461, 461, 516, 522, 524, 542, 566, 568, 575, 579, 635, 640, 641, 646, 844, 887, 896, 897, 925, 926, 975, 984, 1017, 1025, 1035, 1037, 1072, 1107, 1138, 1145, 1149, 1170], "highest_longitudinal_frequency_at_gamma_cm-1": 1184, "frequencies_at_zone_boundary_cm-1": {"q = (1/2, 0, 1/2)": [11, 43, 55, 66, 67, 72, 75, 93, 95, 96, 108, 111, 112, 116, 119, 130, 133, 142, 144, 148, 157, 177, 184, 189, 197, 198, 199, 213, 215, 222, 234, 249, 254, 258, 269, 271, 287, 294, 295, 305, 305, 325, 334, 383, 387, 411, 422, 427, 450, 455, 465, 521, 525, 526, 541, 562, 565, 580, 588, 632, 642, 655, 662, 856, 870, 916, 917, 971, 972, 993, 1002, 1024, 1030, 1047, 1047, 1092, 1094, 1129, 1136, 1142, 1148], "q = (0, 0, 1/2)": [18, 41, 43, 48, 54, 63, 66, 71, 80, 85, 92, 92, 99, 102, 124, 126, 132, 136, 137, 148, 151, 156, 163, 174, 176, 186, 199, 199, 218, 229, 238, 245, 252, 254, 262, 274, 280, 285, 299, 317, 324, 353, 354, 398, 398, 410, 417, 430, 444, 461, 463, 516, 524, 530, 542, 566, 568, 573, 582, 630, 644, 646, 646, 874, 890, 897, 901, 925, 926, 984, 985, 1018, 1025, 1036, 1040, 1066, 1123, 1151, 1153, 1167, 1183], "q = (0, 1/2, 0)": [30, 30, 50, 51, 57, 60, 67, 70, 81, 86, 90, 94, 94, 117, 118, 124, 132, 139, 142, 147, 152, 155, 169, 171, 174, 182, 200, 202, 213, 221, 222, 236, 245, 262, 267, 271, 276, 288, 300, 313, 330, 361, 385, 396, 400, 412, 418, 437, 451, 461, 474, 516, 520, 525, 543, 567, 569, 574, 579, 629, 640, 650, 652, 843, 888, 896, 897, 925, 926, 990, 1000, 1019, 1027, 1036, 1066, 1087, 1134, 1138, 1150, 1151, 1172], "q = (0, 1/2, 1/2)": [34, 45, 50, 52, 56, 60, 64, 74, 80, 84, 97, 103, 103, 109, 115, 118, 130, 133, 138, 145, 149, 154, 158, 175, 177, 192, 202, 203, 213, 221, 222, 242, 243, 256, 270, 272, 280, 286, 298, 318, 322, 370, 376, 397, 399, 411, 415, 433, 451, 457, 468, 516, 524, 526, 542, 567, 568, 574, 580, 627, 634, 648, 657, 862, 889, 896, 900, 925, 926, 986, 998, 1018, 1028, 1036, 1045, 1089, 1107, 1149, 1164, 1164, 1172], "q = (1/2, 1/2, 1/2)": [40, 54, 60, 67, 70, 73, 85, 86, 92, 98, 100, 104, 105, 115, 126, 127, 138, 138, 148, 154, 160, 183, 185, 188, 194, 198, 200, 206, 211, 225, 233, 248, 249, 258, 272, 275, 280, 294, 294, 302, 307, 328, 338, 386, 392, 412, 412, 426, 446, 456, 462, 522, 526, 526, 541, 561, 562, 581, 590, 640, 645, 652, 658, 856, 870, 916, 917, 967, 972, 994, 1000, 1024, 1030, 1047, 1051, 1082, 1102, 1132, 1138, 1140, 1146], "q = (1/2, 0, 0)": [44, 50, 51, 61, 71, 78, 80, 83, 92, 97, 104, 110, 116, 118, 121, 128, 131, 136, 140, 151, 157, 184, 185, 189, 196, 200, 202, 208, 209, 220, 237, 250, 256, 264, 270, 272, 280, 293, 294, 304, 307, 328, 331, 384, 388, 415, 420, 427, 454, 454, 459, 522, 526, 526, 540, 563, 566, 582, 588, 633, 641, 650, 666, 854, 867, 915, 918, 968, 975, 992, 1002, 1026, 1030, 1047, 1049, 1087, 1097, 1134, 1136, 1141, 1143], "q = (1/2, 1/2, 0)": [47, 54, 58, 71, 71, 76, 83, 86, 94, 99, 102, 106, 108, 120, 122, 126, 131, 139, 145, 150, 156, 184, 184, 189, 190, 197, 199, 212, 214, 223, 232, 248, 256, 260, 270, 274, 277, 294, 297, 298, 310, 326, 337, 386, 395, 412, 413, 421, 451, 455, 462, 522, 526, 526, 540, 560, 562, 581, 592, 640, 641, 652, 661, 854, 868, 917, 917, 969, 970, 994, 1000, 1025, 1029, 1049, 1049, 1080, 1103, 1135, 1135, 1142, 1143]}, "dispersion_cm-1": {"(ζ, 0, 0)": {"ζ = 0": [0, 0, 0, 45, 56, 58, 69, 72, 74, 86, 91, 101, 107, 110, 118, 121, 131, 137, 137, 145, 150, 160, 165, 168, 178, 193, 195, 201, 202, 227, 237, 241, 242, 259, 270, 274, 288, 298, 314, 323, 341, 352, 360, 399, 404, 410, 418, 438, 444, 461, 461, 518, 524, 533, 542, 566, 568, 577, 579, 635, 641, 641, 646, 844, 887, 897, 915, 926, 974, 984, 1009, 1020, 1025, 1037, 1059, 1072, 1125, 1139, 1149, 1149, 1170], "ζ = 1/4*": [36, 43, 52, 57, 66, 69, 79, 81, 85, 92, 102, 104, 109, 118, 120, 127, 128, 142, 147, 147, 157, 161, 176, 179, 187, 191, 194, 198, 215, 224, 233, 243, 244, 257, 269, 278, 280, 305, 310, 314, 319, 333, 349, 393, 396, 412, 422, 425, 449, 459, 459, 520, 525, 528, 541, 566, 567, 578, 579, 631, 633, 654, 665, 846, 880, 911, 915, 950, 978, 979, 1008, 1023, 1034, 1037, 1055, 1079, 1113, 1136, 1139, 1144, 1158], "ζ = 1/2": [44, 50, 51, 61, 71, 78, 80, 83, 92, 97, 104, 110, 116, 118, 121, 128, 131, 136, 140, 151, 157, 184, 185, 189, 196, 200, 202, 208, 209, 220, 237, 250, 256, 264, 270, 272, 280, 293, 294, 304, 307, 328, 331, 384, 388, 415, 420, 427, 454, 454, 459, 522, 526, 526, 540, 563, 566, 582, 588, 633, 641, 650, 666, 854, 867, 915, 918, 968, 975, 992, 1002, 1026, 1030, 1047, 1049, 1087, 1097, 1134, 1136, 1141, 1143]}, "(0, ζ, 0)": {"ζ = 0": [0, 0, 0, 45, 56, 58, 66, 72, 73, 86, 93, 101, 107, 110, 119, 121, 133, 137, 145, 150, 157, 163, 165, 168, 178, 193, 195, 201, 202, 227, 237, 241, 243, 259, 259, 274, 276, 288, 300, 314, 323, 352, 389, 399, 402, 408, 418, 438, 451, 461, 470, 516, 522, 524, 542, 566, 569, 576, 579, 635, 641, 646, 650, 844, 887, 896, 897, 925, 926, 984, 1002, 1019, 1025, 1037, 1072, 1083, 1132, 1141, 1149, 1153, 1170], "ζ = 1/4*": [19, 24, 44, 49, 55, 56, 65, 67, 74, 85, 91, 96, 101, 116, 120, 122, 134, 136, 146, 148, 152, 159, 168, 169, 177, 187, 196, 201, 210, 224, 229, 238, 245, 260, 264, 272, 277, 288, 300, 313, 328, 356, 387, 398, 400, 410, 418, 438, 451, 461, 472, 516, 521, 525, 542, 566, 569, 575, 579, 631, 641, 648, 651, 844, 888, 896, 897, 925, 926, 987, 1001, 1019, 1026, 1036, 1069, 1086, 1133, 1139, 1150, 1151, 1171], "ζ = 1/2": [30, 30, 50, 51, 57, 60, 67, 70, 81, 86, 90, 94, 94, 117, 118, 124, 132, 139, 142, 147, 152, 155, 169, 171, 174, 182, 200, 202, 213, 221, 222, 236, 245, 262, 267, 271, 276, 288, 300, 313, 330, 361, 385, 396, 400, 412, 418, 437, 451, 461, 474, 516, 520, 525, 543, 567, 569, 574, 579, 629, 640, 650, 652, 843, 888, 896, 897, 925, 926, 990, 1000, 1019, 1027, 1036, 1066, 1087, 1134, 1138, 1150, 1151, 1172]}, "(0, 0, ζ)": {"ζ = 0": [0, 0, 0, 45, 56, 58, 65, 72, 75, 86, 94, 101, 110, 110, 118, 128, 130, 137, 145, 146, 150, 160, 165, 170, 178, 195, 195, 201, 214, 227, 237, 241, 248, 258, 259, 274, 284, 288, 300, 318, 323, 350, 352, 398, 399, 408, 418, 438, 439, 461, 461, 517, 524, 530, 542, 566, 569, 575, 579, 635, 641, 645, 646, 877, 887, 897, 897, 925, 926, 983, 984, 1017, 1025, 1037, 1039, 1072, 1130, 1141, 1149, 1170, 1184], "ζ = 1/4*": [13, 24, 40, 44, 55, 58, 64, 68, 79, 84, 89, 99, 103, 117, 120, 124, 131, 136, 139, 146, 154, 155, 166, 173, 178, 188, 198, 200, 217, 228, 237, 243, 249, 256, 261, 274, 281, 289, 299, 317, 324, 351, 353, 397, 399, 409, 417, 432, 442, 461, 462, 517, 524, 530, 542, 566, 568, 574, 581, 632, 643, 645, 646, 875, 889, 897, 899, 925, 926, 984, 985, 1017, 1025, 1037, 1039, 1069, 1126, 1144, 1154, 1168, 1184], "ζ = 1/2": [18, 41, 43, 48, 54, 63, 66, 71, 80, 85, 92, 92, 99, 102, 124, 126, 132, 136, 137, 148, 151, 156, 163, 174, 176, 186, 199, 199, 218, 229, 238, 245, 252, 254, 262, 274, 280, 285, 299, 317, 324, 353, 354, 398, 398, 410, 417, 430, 444, 461, 463, 516, 524, 530, 542, 566, 568, 573, 582, 630, 644, 646, 646, 874, 890, 897, 901, 925, 926, 984, 985, 1018, 1025, 1036, 1040, 1066, 1123, 1151, 1153, 1167, 1183]}}, "density_of_states": {"bin_width_cm-1": 100, "percent_of_modes": [14, 20, 14, 8, 8, 10, 5, 0, 3, 6, 7, 6]}, "mean_frequency_cm-1": 448, "mean_frequency_by_element_cm-1": {"Ba": 87, "Nb": 261, "P": 641, "O": 486}, "debye_temperature_of_the_mean_frequency_K": 859, "widest_gap_cm-1": 176, "branch_groups": [{"branches": 51, "range_cm-1": [0, 474], "kinetic_energy_percent": {"O": 64, "Ba": 18, "Nb": 11}}, {"branches": 4, "range_cm-1": [515, 543], "kinetic_energy_percent": {"O": 76, "P": 23}}, {"branches": 4, "range_cm-1": [559, 592], "kinetic_energy_percent": {"O": 66, "P": 31}}, {"branches": 4, "range_cm-1": [625, 667], "kinetic_energy_percent": {"O": 64, "P": 32}}, {"branches": 18, "range_cm-1": [843, 1184], "kinetic_energy_percent": {"O": 72, "P": 26}}], "zero_point_energy_meV_per_atom": 83.3, "vibrational_free_energy_meV_per_atom": {"50 K": 83, "100 K": 81, "200 K": 70, "298 K": 52, "600 K": -35, "1000 K": -202}, "vibrational_entropy_J_per_K_mol_atoms": {"50 K": 2.3, "100 K": 6.6, "200 K": 14.2, "298 K": 20.4, "600 K": 34.1, "1000 K": 45.8}, "isochoric_heat_capacity_J_per_K_mol_atoms": {"50 K": 4.0, "100 K": 8.4, "200 K": 13.8, "298 K": 17.1, "600 K": 21.9, "1000 K": 23.7}, "isochoric_specific_heat_at_298_K_J_per_g_K": 0.457, "mean_on_site_force_constant_N_per_m": {"Ba": 80, "Nb": 593, "P": 1005, "O": 328}, "rms_displacement_along_one_axis_at_298_K_Å": null, "rms_displacement_along_one_axis_at_0_K_Å": null, "rms_displacement_by_axis_at_298_K_Å": null}, "structure": {"cell": {"a": 4.943, "b": 8.986, "c": 9.564, "alpha": 87.42, "beta": 79.97, "gamma": 78.92}, "sites": [["Ba", "1a", 0, 0, 0], ["Ba", "2i", 0.5056, 0.7706, 0.4067], ["Nb", "2i", 0.2339, 0.6162, 0.7714], ["P", "2i", 0.2034, 0.6306, 0.1396], ["P", "2i", 0.3188, 0.1232, 0.2793], ["O", "2i", 0.034, 0.7525, 0.2406], ["O", "2i", 0.0462, 0.1871, 0.2169], ["O", "2i", 0.0652, 0.4902, 0.1396], ["O", "2i", 0.249, 0.0676, 0.4304], ["O", "2i", 0.232, 0.5691, 0.5956], ["O", "2i", 0.2558, 0.6919, 0.9878], ["O", "2i", 0.4677, 0.2608, 0.2865], ["O", "2i", 0.4881, 0.5718, 0.1913], ["O", "2i", 0.4935, 0.0011, 0.1797]], "relaxed_in": "r²SCAN", "starting_structure": "a measured one from the Crystallography Open Database"}, "ground_state": {"method": "r²SCAN", "program": "dft", "energy_above_hull_meV_per_atom": 0, "magnetic_order": "none"}, "notes_on_the_results": {"notes": ["The mode of 11 cm⁻¹ at q = (1/2, 0, 1/2) is within the calculation's noise of zero, and so might be imaginary.", "The zone's boundary is listed only where a wave doubles the cell. The softest mode there has 67% of its kinetic energy on Ba and 28% on O. Ba moves furthest.", "A mode at Γ or on the zone's boundary is too soft, beside the calculation's noise, to be sure of its frequency or that it's real, so the displacements are unsettled and may be far off, and the sums at 50 to 200 K are less sure than the rest."]}, "run_times": {"this_property": ["r²SCAN single point, 379 runs: from 7 s (27 atoms, 32 k-points) to 43 s (54 atoms, 16 k-points) on 16 vCPUs, summing to 2.1 h.", "r²SCAN DFPT permittivity and Born charges with their ground state (27 atoms, 24 k-points, further k-points of its own for the field's response): 26 s on 16 vCPUs (AMD EPYC).", "phonopy, phonon spectrum and thermal properties from given force constants (27 atoms): 13 s on 4 vCPUs (AMD EPYC).", "phonopy, phonon density of states from given force constants (27 atoms): 6 s on 4 vCPUs (AMD EPYC).", "phonopy, phonon dispersion from given force constants (27 atoms): 2 s on 4 vCPUs (AMD EPYC).", "Together these used 34 vCPU-hours."]}}